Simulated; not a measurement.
{"formula": "BaSi7N10", "space_group": "Pc", "property": "point defect", "of": {"defect": "N on Si's site", "site": ["Si", "2a", 0.4202, 0.0269, 0.3442]}, "method": {"name": "r²SCAN supercell at one k-point, searched from several starting structures in PBEsol, corrected for its size, and set against HSE06's band edges", "program": "VASP 6.6.1, with our DFT code for the band edges and the permittivity, and pydefect 0.10.1 for the correction", "known_error": "This sort of defect wasn't checked systematically, but donors' levels deeper than 0.1 eV were 0.4 eV from measured ones on average, and anion vacancies' 0.6 eV; formation energies were 0.5 eV off for Schottky and Frenkel pairs, nearly all in halides, and a like calculation of neutral oxygen vacancies was 0.8 eV off."}, "notes": ["N₂ is taken as no richer than at 1000 K and 1 bar, and all else is at 0 K.", "The remaining notes are on the crystal's structure and ground state.", "The gap in r²SCAN is typically 20 to 30% too narrow, by our tests."], "caution": "Some of these results are doubtful; see the notes after them.", "values": {"host_band_gap_eV": 5.27, "stable_charges": [1, -1, -2, -3], "further_charges_may_be_stable": true, "transition_levels": [{"charges": "+1/-1", "above_valence_band_eV": 1.45, "below_conduction_band_eV": 3.82}, {"charges": "-1/-2", "above_valence_band_eV": 3.31, "below_conduction_band_eV": 1.97}, {"charges": "-2/-3", "above_valence_band_eV": 3.77, "below_conduction_band_eV": 1.5}], "formation_energy_with_fermi_level_at_valence_band_top_eV": {"+1": 6.87, "0": 8.44, "-1": 9.77, "-2": 13.08, "-3": 16.85}, "formation_energy_with_fermi_level_in_mid_gap_eV": 7.14, "growth_for_these_energies": {"favours_the_defect": "most", "chemical_potentials_from_elements_at_0_K_eV": {"N": -1.03, "Si": -1.71}, "in_equilibrium_with": ["N₂ gas at 1000 K and 1 bar", "solid Ba₂Si₅N₈ from the Materials Project"]}, "opposite_growth": {"chemical_potentials_from_elements_at_0_K_eV": {"N": -2.09, "Si": -0.2}, "in_equilibrium_with": ["solid Si₃N₄ from the Materials Project", "solid BaSi₆N₈ from the Materials Project"], "adds_to_formation_energy_eV": 2.58}, "unpaired_electrons": {"+1": 0, "-1": 0, "-2": 1, "-3": 2}, "capture_of_a_carrier": {"charge_before": -2, "captures": "hole", "zero_phonon_line_eV": 3.31, "relaxation_energy_eV": 1.35, "mean_phonon_energy_meV": 90, "huang_rhys_factor": 15.1, "classical_barrier_to_nonradiative_capture_eV": 0.7, "emission_peak_if_radiative_eV": 1.95, "emission_width_at_300_K_eV": 0.85}}, "structure": {"cell": {"a": 6.873, "b": 6.718, "c": 9.626, "beta": 106.22}, "sites": [["Ba", "2a", 0.0003, 0.0947, 0.0009], ["Si", "2a", 0.1103, 0.3759, 0.3648], ["Si", "2a", 0.2932, 0.3655, 0.6798], ["Si", "2a", 0.4202, 0.0269, 0.3442], ["Si", "2a", 0.476, 0.3713, 0.9851], ["Si", "2a", 0.603, 0.0276, 0.6563], ["Si", "2a", 0.6635, 0.3814, 0.2888], ["Si", "2a", 0.8508, 0.3939, 0.5996], ["N", "2a", 0.0718, 0.3885, 0.5407], ["N", "2a", 0.2154, 0.159, 0.3417], ["N", "2a", 0.2559, 0.4156, 0.8487], ["N", "2a", 0.3913, 0.1324, 0.6963], ["N", "2a", 0.4616, 0.4629, 0.1487], ["N", "2a", 0.5137, 0.1171, 0.0003], ["N", "2a", 0.6379, 0.1307, 0.307], ["N", "2a", 0.6744, 0.4996, 0.9486], ["N", "2a", 0.8009, 0.1678, 0.6546], ["N", "2a", 0.881, 0.4223, 0.2352]], "relaxed_in": "r²SCAN", "starting_structure": "a calculated one from the Materials Project"}, "ground_state": {"method": "r²SCAN", "program": "our DFT code", "energy_above_hull_meV_per_atom": 0, "magnetic_order": "none"}, "notes_on_the_results": {"notes": ["Charges from +1 to −3 were calculated, in a supercell of 72 atoms whose images lie 9.6 Å apart. There, at one mean-value k-point, away from Γ, VASP relaxed 26 defect structures with PBEsol, and then, with r²SCAN, the best at each charge that the defect held. A relaxation stops, often at its first step in the second functional, once it is predicted to gain under 4 meV more in the first or 8 meV in the second, and that gain is counted. One that runs out of steps may have up to 50 meV left. The size correction (after Kumagai and Oba) uses a static permittivity of 10.6 to 13.8 by axis. Of three sites it is on the one that is lowest at a charge of +1, by 0.33 and 0.68 eV in PBEsol. Its other charges were started only there, and on another site its levels may differ. Of the seven sites that Si has, only three were calculated.", "Aligned by the mean electrostatic potential, HSE06's valence-band top lies 0.64 eV below r²SCAN's, and its conduction-band bottom 0.17 eV above r²SCAN's, whose gap is 4.46 eV with the supercell's settings. Unless it is said below, a deep level stays put while those edges move, so its depth changes by that edge's shift.", "The level (+1/−1) takes more than one electron at once (negative U), and there the charge 0 lies 0.12 eV higher.", "At a charge of +1, it has 3 N at 1.28 to 1.45 Å, where Si had 4 N at 1.66 to 1.78 Å (of which 1 N is now 2.58 Å away), and lies 0.5 Å off the site. At a charge of −1, it has 2 N at 1.30 to 1.38 Å, where Si had 4 N at 1.66 to 1.78 Å (of which 2 N are now 2.74 to 3.16 Å away), and lies 1.2 Å off the site. At a charge of −2, with one unpaired electron and 85% of the atoms' spin on two N, it has 2 N at 1.37 to 1.49 Å, where Si had 4 N at 1.66 to 1.78 Å (of which 2 N are now 3.06 to 3.53 Å away), and lies 1.5 Å off the site. At a charge of −3, with two unpaired electrons and 67% of the atoms' spin on one N, it has 1 N at 1.29 Å, where Si had 4 N at 1.66 to 1.78 Å (of which 3 N are now 2.67 to 3.43 Å away), and lies 1.3 Å off the site.", "At a charge of −2 the defect can capture a hole from the valence-band top, which frees 3.31 eV. The atoms then move, by 3.3 amu^½ Å in mass-weighted distance, and give 1.35 eV to phonons, so the emission peaks at 1.95 eV. Of that relaxation, 0.36 eV is the correction for the cell's size, mostly for the ions' polarisation beyond it. The motion and its forces are only those within the cell. By the forces that set off that motion, the phonons' mean energy is 90 meV, and so the Huang–Rhys factor is 15. That makes the band 0.82 eV wide at half its height in the cold, and 0.85 eV at 300 K. The two states' parabolas cross 0.70 eV up, which is the classical barrier to capture without light. Any error in HSE06's gap passes into these energies. Stiff modes rule the phonons' mean energy, so the Huang–Rhys factor is a lower bound. The hole is taken from its band's edge, though by this method it first traps itself in this crystal, by 0.48 eV, which would lower the zero-phonon line by as much. In our tests in GaN, this method's emission peaks were 0.15 to 0.9 eV too low.", "A separate search, for the crystal's doping limits, found this defect lower, with a formation energy at the valence-band top of 6.16 eV at a charge of +2, 20.12 eV at −4, 24.42 eV at −5 and 36.36 eV at −7, though perhaps on another site. So a stable charge or a level may be missing or wrong here.", "The size correction reaches 2.2 eV, so the energy at a charge of −3 is less sure. Each charge's spin was chosen at a k-point that splits degenerate levels, and in PBEsol unless another came close there, so a higher one may be the true one. Only the nearest neighbours are listed, so longer bonds may be left out. HSE06 often makes so wide a gap too narrow, by a few tenths of an eV or, in the widest, by over 2 eV, so levels may lie further from one edge or both than is given, and one just inside the true gap may be missed. The edges' error also passes into the formation energies of charged states, and of those with a shallow or localised carrier."]}, "run_times": {"this_property": ["Our DFT code, r²SCAN single point (36 atoms, 24 k-points): 26 s on 4 vCPUs (AMD EPYC).", "Our DFT code, HSE06 single point with band energies (36 atoms, 12 k-points, bands at 1 k-point): 98 s on 16 vCPUs (AMD EPYC).", "Our DFT code, r²SCAN single point with band energies (36 atoms, 48 k-points, bands at 4 k-points): 15 s on 16 vCPUs (AMD EPYC).", "Our DFT code, r²SCAN DFPT Γ-point phonons, permittivity and Born charges with their ground state (36 atoms, 24 k-points, further k-points of its own for the field's response): 1.8 min on 16 vCPUs (AMD EPYC).", "pydefect, finite-size charge corrections, 30 runs: 2 to 4 s each on 4 vCPUs (AMD EPYC), summing to 84 s.", "Its runs, timed or not, include those on the perfect crystal, and any on an element, but not those behind its hull of competing phases."]}}